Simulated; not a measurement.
{"formula": "Ru3Ir7", "space_group": "C2/m", "property": "electric field gradients and quadrupole couplings", "method": {"name": "r²SCAN", "program": "dft", "known_error": "In our tests on 74 crystals, 83 quadrupole couplings of various elements lay typically 10% from the measured ones, and within 25% four times in five, though small ones can be far off."}, "notes": ["Spin–orbit coupling is left out, which can move the gradients at and beside Ir. In our tests it moved some heavy elements' by next to nothing, and Bi's in Bi₂Se₃ by over half."], "caution": "Some of these results are doubtful; see the notes after them.", "structure": {"cell": {"a": 13.795, "b": 3.822, "c": 5.408, "beta": 101.27}, "sites": [["Ru", "2a", 0, 0, 0], ["Ru", "4i", 0.2019, 0, 0.5986], ["Ir", "2c", 0, 0, 0.5], ["Ir", "4i", 0.2002, 0, 0.1019], ["Ir", "4i", 0.3993, 0, 0.6999], ["Ir", "4i", 0.4007, 0, 0.2004]], "relaxed_in": "r²SCAN", "starting_structure": "a calculated one from the Alexandria database"}, "values": {"sites": null}, "ground_state": {"method": "r²SCAN", "program": "dft", "energy_above_hull_meV_per_atom": 5, "magnetic_order": "none"}, "notes_on_the_results": {"notes": ["The gradients are for atoms at rest. Vzz is the tensor's principal value of largest size, in 10²¹ V/m², and η its asymmetry. C_Q is the size of eQVzz/h, for ¹⁹¹Ir, which has spin 3/2 and Q = +816 mb (Stone, IAEA, INDC(NDS)-0833, 2021). A site's number counts its element's sites in the structure's order. None is given as a value, since a gradient at Ir didn't settle.", "At Ir1, Vzz = +1.40 at 51° to its shortest bond (to Ru) and η = 0.93, so ¹⁹¹Ir has C_Q = 27.7 MHz and its NQR line at 15.7 MHz. A coarser mesh of k-points changes it by 17%.", "The gradient at Ir2 didn't settle, since its Vzz of about +0.56 changes by 0.24 on a coarser mesh of k-points.", "At Ir3, Vzz = −1.19 at 50° to its shortest bond (to Ru) and η = 0.47, so ¹⁹¹Ir has C_Q = 23.4 MHz and its NQR line at 12.1 MHz. A coarser mesh of k-points changes it by 15%.", "At Ir4, Vzz = −0.72 at 33° to its shortest bond (to Ir) and η = 0.58, so ¹⁹¹Ir has C_Q = 14.2 MHz and its NQR line at 7.48 MHz. A coarser mesh of k-points changes it by 19%.", "By Löwdin's projections, Ir1's d orbitals hold 7.83 electrons, and dxy + dx²−y² − (dxz + dyz)/2 − dz² is −0.01, with z along the axis of Vzz; Ir3's d orbitals hold 7.82 electrons, and dxy + dx²−y² − (dxz + dyz)/2 − dz² is +0.01, with z along the axis of Vzz; Ir4's d orbitals hold 7.84 electrons, and dxy + dx²−y² − (dxz + dyz)/2 − dz² is +0.02, with z along the axis of Vzz. These counts move charge from anions to cations, so they compare only between sites with like neighbours, and to about 0.03 electron. A positive imbalance makes Vzz more positive, but uneven p orbitals, which aren't counted, often outweigh it.", "Vzz at other sites: Ru1 −0.54, Ru2 +0.09. Vzz at Ru2 is unsure, since it changes much with the k-points.", "At another element's site that isn't called unsure, a coarser mesh of k-points may change the gradient by up to a quarter, or by 0.04 × 10²¹ V/m² where it is small."]}, "run_times": {"this_property": ["r²SCAN single point with electric field gradients, 2 runs (10 atoms, 800 eV cutoff): 1.7 min (1,500 k-points) and 4.0 min (3,240 k-points) on 16 vCPUs (AMD EPYC).", "r²SCAN single point (10 atoms, 756 k-points): 20 s on 16 vCPUs (AMD EPYC).", "Together these used 96 vCPU-minutes."]}}